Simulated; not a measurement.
{"formula": "Ti6BP2", "space_group": "P-62m", "property": "optical response and colour of a metal", "method": {"name": "r²SCAN", "program": "dft", "known_error": "In our tests on 21 metals, its reflectance near 633 nm missed the measured one by 4 percentage points in the median, but by 19 to 28 in copper, TiN and AuAl₂, and in an earlier test by 38 in VN."}, "notes": ["The spectrum is that of independent particles, without local fields or spin–orbit coupling. The free electrons' damping isn't calculated, but taken as 0.1 eV. The transitions between bands are smeared by 0.1 eV, and their lifetimes, which would smooth peaks and dips, are left out.", "A reflectance is a flat surface's at normal incidence, and the colour is that of its mirror reflection in daylight. They and ε are means over polarisations. The film is free-standing and has that mean ε, and the sunlight is AM1.5G. The sphere is far smaller than the wavelength, and a value for a range is a mean over photon energy. The dip is the lowest clear local minimum from 390 to 750 nm, and its place is only rough.", "The lowest plasmon is taken as the first energy at which ε₁ rises through zero with an ε₂ under 2, or under 5 if that zero is sharp. The strongest peak of energy loss can lie far higher. Over 8 eV ε₁ often grazes zero, so the plasmon can be many eV wide, and another zero could have counted. Its energy hasn't been tested against measurement."], "values": {"unscreened_plasma_energy_of_free_electrons_eV": 2.29, "least_unscreened_plasma_energy_over_polarisations_eV": 1.41, "polarisation_of_plasmon_and_onset": "along c", "lowest_plasmon_eV": 19.82, "interband_onset_eV": null, "reflectance_percent": {"450 nm": 41, "550 nm": 55, "633 nm": 60, "650 nm": 60}, "permittivity_at_633_nm": {"ε1": -3.7, "ε2": 25}, "dip_in_reflectance": {"wavelength_nm": 440, "reflectance_percent": 41}, "interband_ε2": {"0.5 eV": 47, "0.75 eV": 41, "1 eV": 38, "1.25 eV": 36, "1.5 eV": 33, "2 eV": 24, "3 eV": 16, "5 eV": 9.4}, "plasmonic_quality_−ε1/ε2_at_633_nm": 0.14, "colour_CIELAB": {"L*": 79, "a*": 2, "b*": 14, "C*": 14}, "sunlight_absorbed_by_an_opaque_piece_percent": 44, "daylight_through_a_10_nm_film_percent": 26, "width_of_hyperbolic_range_eV": 0.0, "absorption_of_a_small_sphere_in_water_um2_per_um3": {"400 to 700 nm": 14, "700 to 1350 nm": 3.7}, "mean_interband_ε2_from_800_to_2500_nm": 38}, "structure": {"cell": {"a": 6.564, "c": 3.369}, "sites": [["Ti", "3f", 0.405, 0, 0], ["Ti", "3g", 0.7592, 0, 0.5], ["B", "1a", 0, 0, 0], ["P", "2d", "1/3", "2/3", 0.5]], "relaxed_in": "r²SCAN", "starting_structure": "a guess, made by putting other elements into another crystal's structure, and relaxing or resizing it with learned potentials"}, "ground_state": {"method": "r²SCAN", "program": "dft", "energy_above_hull_meV_per_atom": 0, "magnetic_order": "none"}, "notes_on_the_results": {"notes": ["The free electrons' plasma energy is 2.29 eV (1.4 across c and 3.4 along c). The plasmon is given for light polarised along c, where the crystal conducts best. That polarisation's ε₁ first rises through zero at 0.51 eV, but with an ε₂ of 31 that is too damped to count as a plasmon. The lowest zero that is sharp, or has little loss, is the plasmon at 19.82 eV.", "Up to 8 eV, the mean ε₂ of the transitions between bands has local peaks of 17 at 3.4 eV and 9.7 at 6.3 eV. For light polarised along c, the ε₂ of the transitions between bands is already over 1 at 0.3 eV, the lowest energy that is looked at, so no onset is given. A clear window, in which it stays under 1 just above the plasmon, is looked for only where the plasmon lies under 5 eV.", "Between 0.5 and 5 eV, a small sphere of it in water absorbs with its most prominent peak at 2.46 eV, where its cross-section for each volume is 21 μm² per μm³ and ε is −0.59 + 12i for the polarisation that absorbs most. By 5 eV that cross-section has risen further, to 48. The sphere's plasmon needs ε₁ near −3.5 and a small ε₂.", "From 4.05 eV to 4.34 eV, ε₁ is negative for one polarisation and positive for another, and that is the widest of several such stretches. But to count as hyperbolic it has to be larger in size than ε₂ in both, and no such range is 0.05 eV wide. Within that stretch it comes nearest at 4.20 eV, where ε is 3.5 + 9.8i across c and −3.4 + 8.6i along c."]}, "run_times": {"this_property": ["r²SCAN single point with independent-particle optics (9 atoms, 637 k-points, 113 bands, k·p interpolation between the k-points): 62 s on 4 vCPUs (AMD EPYC)."]}}